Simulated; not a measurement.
{"material": "amorphous Si₅₅C₃₅H₁₀ at 2.130 g/cm³", "nominal_atomic_percent": {"C": 35.0, "H": 10.0, "Si": 55.0}, "how_its_cells_were_made": "Learned potentials (NEPs) cooled 6 melts of about 107 atoms (starting temperature 2900 to 3500 K) at 7.7 to 470 K/ps, at the stated density. Of several coolings of each, the amorphous one of lowest energy was annealed by the learned potential PET-MAD. The amorphous ones were 6 from the NEP fitted to PBEsol. VASP, in r²SCAN+rVV10 without spin, then relaxed each glass's atoms at 0 K. Springs hindered gas molecules from forming while it was hot. The density is an input. So fast a quench leaves far more dangling bonds than a real film has, and the composition may really crystallise or unmix.", "cell": "Number 1 of 6. One cell's values scatter about the glass's.", "atoms_in_the_cell": {"C": 37, "H": 10, "Si": 58}, "structure": {"method": "A learned potential's quench, last relaxed in r²SCAN+rVV10 by our DFT code.", "cubic_cell_side_angstrom": 11.755, "positions_angstrom": {"C": [[10.37, 2.49, 7.27], [0.17, 0.76, 2.62], [5.79, 4.81, 4.95], [6.32, 4.87, 10.27], [0.99, 1.36, 5.94], [2.27, 2.18, 10.73], [11.09, 2.37, 0.11], [3.82, 8.59, 5.0], [10.58, 4.27, 2.61], [2.88, 0.68, 3.87], [8.39, 3.95, 0.69], [1.7, 3.37, 7.77], [3.26, 5.34, 0.05], [3.83, 7.77, 1.86], [3.26, 5.68, 3.43], [1.47, 6.24, 9.23], [0.3, 9.28, 8.7], [1.79, 3.26, 1.97], [0.28, 5.5, 0.53], [11.64, 0.91, 9.03], [9.14, 3.87, 9.66], [11.56, 6.7, 6.78], [0.57, 10.68, 4.44], [3.95, 4.48, 9.04], [4.72, 7.82, 10.61], [7.67, 2.94, 3.49], [1.14, 11.3, 11.06], [0.86, 4.44, 4.91], [1.73, 8.27, 11.18], [5.82, 5.06, 1.68], [5.81, 2.28, 11.66], [1.05, 7.59, 4.25], [3.3, 0.63, 1.26], [3.23, 8.64, 7.93], [2.94, 5.96, 6.38], [3.27, 3.27, 4.91], [5.12, 2.45, 2.83]], "H": [[2.09, 11.36, 8.51], [5.97, 8.89, 8.4], [10.96, 9.39, 11.74], [7.2, 0.66, 1.79], [10.54, 6.71, 9.31], [7.34, 9.05, 11.11], [5.39, 7.08, 6.94], [10.47, 8.81, 3.28], [3.82, 1.75, 8.52], [9.74, 8.75, 7.21]], "Si": [[0.36, 2.0, 7.6], [0.52, 1.37, 10.74], [3.99, 7.47, 6.6], [6.1, 4.0, 3.31], [8.42, 5.6, 7.2], [2.73, 9.62, 6.34], [11.01, 7.44, 3.59], [4.0, 4.99, 5.07], [0.68, 9.11, 5.37], [9.01, 3.29, 2.33], [2.02, 11.7, 5.33], [3.38, 8.08, 0.1], [9.96, 2.21, 5.49], [8.06, 5.41, 9.79], [4.94, 9.84, 4.03], [2.87, 3.45, 0.37], [4.23, 1.82, 4.32], [7.68, 2.27, 5.3], [2.18, 4.17, 3.57], [2.85, 7.53, 3.58], [6.66, 1.4, 2.97], [2.92, 2.82, 9.08], [0.88, 10.64, 2.56], [1.67, 8.19, 9.16], [6.55, 3.95, 0.18], [1.94, 1.44, 2.41], [5.59, 8.53, 2.08], [6.02, 0.34, 4.97], [5.91, 9.13, 11.52], [11.52, 0.64, 4.56], [9.6, 3.3, 11.22], [4.64, 9.02, 9.07], [5.86, 1.58, 10.04], [1.53, 6.21, 11.18], [4.53, 2.07, 1.17], [0.18, 3.87, 1.29], [10.72, 6.02, 1.7], [3.29, 11.08, 2.66], [9.77, 1.21, 8.59], [10.82, 4.23, 4.48], [8.71, 5.92, 0.49], [6.7, 4.16, 6.43], [10.09, 6.26, 5.6], [4.06, 5.82, 1.75], [2.85, 0.32, 11.27], [0.64, 9.72, 0.21], [11.49, 5.91, 8.47], [1.19, 6.19, 5.61], [10.59, 1.58, 1.71], [2.5, 5.12, 8.05], [4.83, 11.05, 10.32], [0.78, 10.98, 9.17], [5.71, 3.78, 8.76], [10.02, 4.12, 8.09], [11.23, 8.59, 7.22], [4.6, 5.66, 10.42], [6.89, 6.57, 1.79], [1.79, 3.08, 5.91]]}}, "density": {"method": "It's an input.", "g_per_cm3": 2.13}, "pressure": {"method": "The static pressure at that density, in r²SCAN+rVV10 by our DFT code.", "known_error": "It was within 1.5 GPa of VASP's in 19 films. It depends on the quench, and isn't a prediction of a deposited film's stress.", "gpa": -3.8}, "thermal_conductivity": {"method": "Calculated by the harmonic theory of Allen and Feldman, in r²SCAN+rVV10 without spin, by our plane-wave PAW DFT code. That relaxed the cell's atoms again at its volume, to 0.003 eV/Å, and found its force constants by perturbation theory, at 500 eV and the k-point (¼, ¼, ¼). They were interpolated to 4×4×4 wavevectors. The long-ranged forces of the Born charges are left out in this cell, where the filled and empty levels at that k-point, which may be a defect's, lie within 0.5 eV, and the levels there are smeared by 0.05 eV. A mode's diffusivity sums its couplings to the others by the heat flux, and we gave that sum's delta function a Gaussian's standard deviation of 1.5 meV, which is four spacings of the lower half of the modes. The modes have Bose–Einstein statistics, and the structure is frozen at every temperature. Anharmonicity, the long free paths of sound waves, any electrons' heat and a film's interfaces are left out.", "known_error": "It failed its check, and can read far too low. For 17 films of silicon nitride, silicon and carbon at room temperature, it gave a median 0.7 of the measured value, and 0.4 to 1.0 for eight in ten. It told them apart no better than one constant does. Hydrogenated silicon came out at a third of the measured value, and a bulk diamond-like carbon at under a tenth. Three carbon films read 0.8 to 1.5 at room temperature, and 0.4 to 0.9 at 100 K.", "cautions": ["Some of these results are doubtful; see the notes after them."], "at_300_k_w_per_m_k": 0.695, "along_x_y_and_z_at_300_k_w_per_m_k": [0.558, 0.666, 0.861], "by_temperature_w_per_m_k": {"100 K": 0.331, "150 K": 0.482, "200 K": 0.583, "250 K": 0.65, "300 K": 0.695, "400 K": 0.751, "500 K": 0.781, "600 K": 0.799}, "notes_on_the_results": {"cautions": ["In this cell, halving or doubling the Gaussian changes the value at 100 K by 13%."]}}, "notes_on_the_results": {"remarks": ["The cells that count have small voids, as 3% of their volume lies over 2.5 Å from any atom."]}, "run_times": ["r²SCAN+rVV10 relaxation, perturbation theory and Allen–Feldman sums in our DFT code (105 atoms): 676 s on 16 vCPUs (AMD EPYC)."]}